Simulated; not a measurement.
{"formula": "Ta5NbPt2", "space_group": "P-4m2", "property": "optical response and colour of a metal", "method": {"name": "r²SCAN", "program": "dft", "known_error": "In our tests on 21 metals, its reflectance near 633 nm missed the measured one by 4 percentage points in the median, but by 19 to 28 in copper, TiN and AuAl₂, and in an earlier test by 38 in VN."}, "notes": ["The spectrum is that of independent particles, without local fields or spin–orbit coupling. The free electrons' damping isn't calculated, but taken as 0.1 eV. The transitions between bands are smeared by 0.1 eV, and their lifetimes, which would smooth peaks and dips, are left out.", "A reflectance is a flat surface's at normal incidence, and the colour is that of its mirror reflection in daylight. They and ε are means over polarisations. The film is free-standing and has that mean ε, and the sunlight is AM1.5G. The sphere is far smaller than the wavelength, and a value for a range is a mean over photon energy. The dip is the lowest clear local minimum from 390 to 750 nm, and its place is only rough.", "The lowest plasmon is taken as the first energy at which ε₁ rises through zero with an ε₂ under 2, or under 5 if that zero is sharp. The strongest peak of energy loss can lie far higher. Over 8 eV ε₁ often grazes zero, so the plasmon can be many eV wide, and another zero could have counted. Its energy hasn't been tested against measurement."], "values": {"unscreened_plasma_energy_of_free_electrons_eV": 2.89, "least_unscreened_plasma_energy_over_polarisations_eV": 2.83, "polarisation_of_plasmon_and_onset": "none, as they are those of the mean ε", "lowest_plasmon_eV": 17.29, "interband_onset_eV": null, "reflectance_percent": {"450 nm": 67, "550 nm": 62, "633 nm": 62, "650 nm": 62}, "permittivity_at_633_nm": {"ε1": 0.9, "ε2": 36}, "dip_in_reflectance": {"wavelength_nm": 570, "reflectance_percent": 61}, "interband_ε2": {"0.5 eV": 94, "0.75 eV": 62, "1 eV": 50, "1.25 eV": 42, "1.5 eV": 42, "2 eV": 35, "3 eV": 17, "5 eV": 10}, "colour_CIELAB": {"L*": 83, "a*": 0, "b*": -3, "C*": 3}, "sunlight_absorbed_by_an_opaque_piece_percent": 36, "daylight_through_a_10_nm_film_percent": 12, "width_of_hyperbolic_range_eV": 0.0, "absorption_of_a_small_sphere_in_water_um2_per_um3": {"400 to 700 nm": 9.5, "700 to 1350 nm": 3.3}, "mean_interband_ε2_from_800_to_2500_nm": 54}, "structure": {"cell": {"a": 5.175, "c": 5.145}, "sites": [["Ta", "1a", 0, 0, 0], ["Ta", "4k", 0.2508, 0.5, 0.2532], ["Nb", "1d", 0, 0, 0.5], ["Pt", "2g", 0, 0.5, 0.7577]], "relaxed_in": "r²SCAN", "starting_structure": "a calculated one from the Open Quantum Materials Database"}, "ground_state": {"method": "r²SCAN", "program": "dft", "energy_above_hull_meV_per_atom": 0, "magnetic_order": "none"}, "notes_on_the_results": {"notes": ["The free electrons' plasma energy is 2.89 eV (2.8 across c and 3.0 along c). The mean ε₁ first rises through zero at 0.71 eV, but with an ε₂ of 65 that is too damped to count as a plasmon. The lowest zero that is sharp, or has little loss, is the plasmon at 17.29 eV.", "Up to 8 eV, the mean ε₂ of the transitions between bands has a local peak of 12 at 4.8 eV. It is already over 1 at 0.3 eV, the lowest energy that is looked at, so no onset is given. A clear window, in which it stays under 1 just above the plasmon, is looked for only where the plasmon lies under 5 eV.", "Between 0.5 and 5 eV, a small sphere of it in water absorbs with its most prominent peak at 3.82 eV, where its cross-section for each volume is 49 μm² per μm³ and ε is −3.5 + 8.1i for the polarisation that absorbs most. The sphere's plasmon needs ε₁ near −3.5 and a small ε₂.", "From 0.68 eV to 0.96 eV, ε₁ is negative for one polarisation and positive for another, and that is the widest of several such stretches. But to count as hyperbolic it has to be larger in size than ε₂ in both, and no such range is 0.05 eV wide. Within that stretch it comes nearest at 0.75 eV, where ε is 4.6 + 64i across c and −4.4 + 63i along c."]}, "run_times": {"this_property": ["r²SCAN single point with independent-particle optics (8 atoms, 432 k-points, 140 bands, k·p interpolation between the k-points): 97 s on 4 vCPUs (AMD EPYC)."]}}